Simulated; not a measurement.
{"formula": "SbO(SO4)", "space_group": "P-1", "property": "Bader charges", "method": {"name": "r²SCAN, with Bader's analysis of the density", "program": "our DFT code", "known_error": "In our tests on over 100 crystals, our DFT code's and VASP's mean charges of an element differed by 0.01 e in the median, and by about 0.3 e at most, in perchlorates, where our DFT code's match a calculation with all the electrons."}, "notes": ["Sites are numbered by element in the order of the structure's list, and are given only where an element's atoms differ by 0.05 e or more.", "A Bader charge is not an oxidation state: in a salt it's usually smaller, and in an alloy it also counts how the atoms share the space.", "Our own script averages the atoms' charges, and gives any maximum of the density on a bond between two like atoms of a non-metal or metalloid to those atoms.", "The values leave out spin–orbit coupling.", "The remaining notes are on the crystal's structure and ground state.", "The gap in r²SCAN is typically 20 to 30% too narrow, by our tests."], "values": {"mean_charges_e": {"Sb": 2.67, "S": 4.09, "O": -1.35}, "charges_of_unlike_sites_e": {"Sb1": 3.05, "Sb2": 2.28, "O1": -1.2, "O2": -1.39, "O3": -1.37, "O4": -1.4, "O5": -1.4}, "mean_basin_volumes_Å3": {"Sb": 12.8, "S": 3.5, "O": 16.1}}, "structure": {"cell": {"a": 5.172, "b": 5.684, "c": 7.596, "alpha": 67.92, "beta": 70.12, "gamma": 87.89}, "sites": [["Sb", "1a", 0, 0, 0], ["Sb", "1b", 0, 0, 0.5], ["S", "2i", 0.4087, 0.6263, 0.2353], ["O", "2i", 0.0981, 0.9508, 0.758], ["O", "2i", 0.3073, 0.77, 0.0644], ["O", "2i", 0.2821, 0.3309, 0.8555], ["O", "2i", 0.3072, 0.7179, 0.4006], ["O", "2i", 0.3337, 0.3542, 0.3036]], "relaxed_in": "r²SCAN", "starting_structure": "a calculated one from the Alexandria database"}, "ground_state": {"method": "r²SCAN", "program": "our DFT code", "energy_above_hull_meV_per_atom": 64, "magnetic_order": "none"}, "run_times": {"this_property": ["Our DFT code, r²SCAN single point with Bader charges (14 atoms, 245 k-points): 23 s on 16 vCPUs (AMD EPYC)."]}}